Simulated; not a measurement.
{"film": "amorphous Y₂Si₂O₇", "guest": "V", "charge": "+2", "method": "Plane-wave PAW DFT in our DFT code, at Γ, in fixed periodic cells with one added atom of the guest. Many starts were proposed by a learned potential, and r²SCAN found every structure here, with a cutoff of 330 eV, coarse grids and a held total spin. Energies are single points at those structures, with a free spin and the program's search for lower electronic states, in r²SCAN, r²SCAN+rVV10 and PBEsol at 570 eV, and in HSE06 and DD-PBE0 at 510 eV. (The cutoffs are smooth, and the program's warnings quote their upper ends, 10% higher.) Another method may prefer another site, spin or path than r²SCAN's. DD-PBE0 is PBE0 with 1/ε∞ of exact exchange, here 0.32. A full shell with a wide gap was tested for a magnetic state only in r²SCAN. There is no spin–orbit coupling, and no thermal or zero-point term. A cell's highest filled and lowest empty Kohn–Sham levels are given where they lie at the guest, shifted for its images, which can put them outside the gap.", "cells": "The film is modelled by 5 periodic cells, with no surface, which were chosen from 8 for a low energy and a wide gap. They were quenched from the melt, with springs to keep hot anions from pairing: 5 by the learned potential NEP89, under 1 GPa, at a median of about 9 K/ps. The learned potential PET-MAD-S 1.6 then annealed each briefly and kept whichever of 210 or more local disturbances lowered it, and r²SCAN+rVV10 relaxed it to zero stress. This record uses 2 of them.", "check_against_measurements": "This film and charge haven't been checked. In the method's main check, which it missed, singly charged ions' barriers in SiO₂ and As₂Se₃ were about a quarter too low. Six looser comparisons were from 56% too low to 31% too high, and four disputed or doubtful measurements were missed by factors of 2 to 9.", "known_errors": "Cells' barriers scatter by a median 21% of their mean. A missed chain leaves a barrier too high, and a missed site too low. Searched twice as hard from another seed, 11 barriers under 2.8 eV moved by a mean of 7% (37% at worst). Higher ones are usually too high: 11 moved by a mean of 12% (39% at worst), mostly downwards. The RPA, at r²SCAN's structures, differed from 113 full shells' barriers by a mean of 4%, and VASP's r²SCAN from 14 barriers by 1%. In cells four times as large, 9 barriers at charge +1 moved by a mean of 1.4%, and 3 other saddles weren't found again. Real films have rarer and deeper traps, and other defects, than a few small cells do.", "film_alone": {"atoms_in_a_cell": {"O": 70, "Si": 20, "Y": 20}, "density_g_per_cm3": 4.04, "r²SCAN_permittivity_at_Γ_as_a_median_of_three_cells": {"static": 10.99, "optical": 3.09}, "gap_at_Γ_eV": {"r²SCAN": 4.9, "r²SCAN+rVV10": 4.79, "PBEsol": 4.26, "HSE06": 6.02, "DD-PBE0": 7.46}}, "definitions": "A cell's barrier is the highest top on the lowest chain of hops found that takes the guest from its lowest site to a site at least 10 Å away, and counts from the lowest site. The search, in r²SCAN, pulled the guest from the low sites in many directions, ran elastic bands between some of them, converged the saddles that mattered, and relaxed to both sides of each. The other methods were run only at the first site and r²SCAN's one or two highest tops, so they can miss their own highest. It's that atom's own barrier, with no field and no other defect. The charge is the whole cell's, and the barrier has no correction for its images. The film's strain energy is that of its atoms as they stand, with the guest taken away, over the untouched film. Its lasting change compares the last site with the first, each emptied and relaxed. Two of the film's atoms count as bonded up to 0.33 Å over their covalent radii's sum, unless both are Si, Ge, B or P and they share two or more N, O or C neighbours. A bond is listed as broken or made only if their distance also changes by over 0.5 Å, and a metal's contacts with metals, Si or Ge aren't listed.", "this_charge's_mean_energy_over_the_stablest_at_mid-gap_eV": {"r²SCAN": 0.29, "HSE06": 0.48}, "methods_spread_percent_of_r²SCAN's": 11, "methods_agree_on_the_cells'_order": true, "rates": {"about": "log₁₀ of the rate a second of such a move, from each method's mean barrier, with an assumed prefactor of 10¹³ a second, no field, and the film and the charge unchanged. An error of 0.2 eV is 1.5 powers of ten at 400 °C.", "100 °C": {"r²SCAN": -32.7, "r²SCAN+rVV10": -32.7, "PBEsol": -27.7, "HSE06": -32.0, "DD-PBE0": -32.1, "r²SCAN's_slowest_and_fastest_cells": [-39.9, -25.3]}, "400 °C": {"r²SCAN": -12.3, "r²SCAN+rVV10": -12.3, "PBEsol": -9.5, "HSE06": -11.9, "DD-PBE0": -12.0, "r²SCAN's_slowest_and_fastest_cells": [-16.3, -8.2]}}, "by_cell": {"cell 1": {"search": "11 paths that a learned potential proposed, 789 pulls (9 of them drawing together atoms of the film that had lost a bond) and 25 bands met 262 sites and 55 converged saddles, in 26,579 force calls, of which the last 7,360 gained little or nothing. It had gone on from a lower site that was found after it first ended.", "r²SCAN": {"lowest_site": {"film's_bonds_changed": {"broken": {"Y–O": 10, "Si–O": 1}, "made": {"Y–O": 6, "Si–O": 1}}, "neighbours_Å": "O 1.97, O 2.06, O 2.15, O 2.18, O 2.19", "guest's_Bader_charge_e": 1.5, "cell's_moment_μB": 3.0, "guest's_Hirshfeld_moment_μB": 2.55, "highest_filled_level": {"over_the_film's_valence_edge_eV": 2.71, "share_on_the_guest": 0.76}, "film's_strain_energy_eV": 2.9, "atoms_within_3.6_Å_of_the_guest_xyz": "O 1.89 0.35 -0.45; O -0.68 -0.82 1.77; O 0.76 -1.99 -0.26; O -0.11 2.17 0.18; O -0.32 0.54 -2.10; Si -1.64 2.65 -0.05; O -2.74 1.59 0.46; Y 2.92 -1.37 0.67; Y 2.05 2.50 -0.67; Y -1.38 -2.88 0.92; O 2.49 0.22 2.23; Y 2.23 -0.50 -2.46; Si 0.48 -3.01 -1.51; Si -1.08 1.80 -2.77; Y -2.57 0.40 2.32"}, "highest_top": {"distance_from_the_lowest_site_Å": 9.7, "film's_bonds_changed_since_then": {"broken": {"Y–O": 13, "Si–O": 1}, "made": {"Y–O": 18, "Si–O": 1}}, "neighbours_Å": "O 2.04, O 2.06, O 2.19, O 2.27, O 2.33, O 2.70", "guest's_Bader_charge_e": 1.52, "cell's_moment_μB": 3.0, "guest's_Hirshfeld_moment_μB": 2.59, "highest_filled_level": {"over_the_film's_valence_edge_eV": 1.65, "share_on_the_guest": 0.8}, "lowest_empty_level": {"over_the_film's_valence_edge_eV": 3.74, "share_on_the_guest": 0.67}, "film's_strain_energy_eV": 4.38, "atoms_within_3.6_Å_of_the_guest_xyz": "O 0.53 1.23 1.54; O 0.67 1.41 -1.35; O -1.11 -1.89 0.05; O 1.30 -1.32 1.33; O -1.82 0.35 -1.42; O 0.91 -2.04 -1.51; O -2.39 -0.33 1.71; Y 0.48 -0.10 -2.95; Si -0.49 -2.81 -1.17; Si -2.01 -1.86 1.43; Y -2.94 1.31 0.22; Si -0.49 2.28 2.24; Si 0.59 -1.80 2.74; O -1.49 2.80 1.08; Y 2.53 0.63 2.28; Si 0.78 2.96 -1.75"}, "hops": [{"top_eV": 2.33, "neighbours_at_the_top_Å": "O 1.97, O 2.04, O 2.12, O 2.14, O 2.19", "next_site_eV": 1.09, "neighbours_there_Å": "O 2.04, O 2.12, O 2.14, O 2.16, O 2.24, O 2.26", "guest_moves_Å": 0.2, "film's_largest_move_Å": 1.6}, {"top_eV": 3.11, "neighbours_at_the_top_Å": "O 2.00, O 2.04, O 2.10, O 2.10, O 2.15, O 2.74", "next_site_eV": 2.21, "neighbours_there_Å": "O 1.89, O 2.02, O 2.11, O 2.12, O 2.20", "guest_moves_Å": 2.3, "film's_largest_move_Å": 2.2, "lesser_sites_passed": 3}, {"top_eV": 3.06, "neighbours_at_the_top_Å": "O 1.85, O 2.02, O 2.07, O 2.51, O 2.77", "next_site_eV": 1.82, "neighbours_there_Å": "O 1.98, O 2.04, O 2.08, O 2.16, O 2.19, O 2.26", "guest_moves_Å": 2.0, "film's_largest_move_Å": 0.7}, {"top_eV": 3.47, "neighbours_at_the_top_Å": "O 1.82, O 2.10, O 2.10, O 2.12, Y 2.82", "next_site_eV": 1.5, "neighbours_there_Å": "O 2.18, O 2.18, O 2.19, O 2.20, O 2.23, O 2.25", "guest_moves_Å": 5.1, "film's_largest_move_Å": 1.3, "lesser_sites_passed": 2}, {"top_eV": 3.4, "neighbours_at_the_top_Å": "O 2.04, O 2.12, O 2.15, O 2.15, O 2.22", "next_site_eV": 1.17, "neighbours_there_Å": "O 2.09, O 2.10, O 2.16, O 2.21, O 2.22", "guest_moves_Å": 0.2, "film's_largest_move_Å": 1.5, "lesser_sites_passed": 3}, {"top_eV": 3.92, "neighbours_at_the_top_Å": "O 2.04, O 2.06, O 2.19, O 2.27, O 2.33, O 2.70", "next_site_eV": 3.33, "neighbours_there_Å": "O 2.09, O 2.09, O 2.15, O 2.23, O 2.30, O 2.44", "guest_moves_Å": 6.9, "film's_largest_move_Å": 1.8, "lesser_sites_passed": 8}], "film's_bonds_changed_at_the_end": {"broken": {"Y–O": 18, "Si–O": 1}, "made": {"Y–O": 19, "Si–O": 2}}, "lasting_change_in_the_film_eV": 0.75}}, "cell 2": {"search": "24 paths that a learned potential proposed, 883 pulls (13 of them drawing together atoms of the film that had lost a bond) and 20 bands met 370 sites and 108 converged saddles, in 30,804 force calls, of which the last 7,778 gained little or nothing. It had gone on from a lower site that was found after it first ended.", "r²SCAN": {"lowest_site": {"film's_bonds_changed": {"broken": {"Y–O": 20, "Si–O": 1}, "made": {"Y–O": 20, "Si–O": 2}}, "neighbours_Å": "O 2.08, O 2.10, O 2.12, O 2.17, O 2.25, O 2.55", "guest's_Bader_charge_e": 1.57, "cell's_moment_μB": 3.0, "guest's_Hirshfeld_moment_μB": 2.59, "highest_filled_level": {"over_the_film's_valence_edge_eV": 2.51, "share_on_the_guest": 0.79}, "film's_strain_energy_eV": 1.96, "atoms_within_3.6_Å_of_the_guest_xyz": "O 2.00 0.10 -0.53; O 0.17 -1.93 -0.82; O -1.79 -0.04 -1.14; O 0.07 -0.81 2.01; O -0.61 1.82 1.17; O -0.10 2.13 -1.39; Si -0.55 2.92 -0.03; Si -1.23 -1.69 2.39; O -2.04 -2.19 1.08; Y -0.52 -1.44 -2.86; Si -3.24 0.16 -0.47; Y 1.17 0.87 3.05; Si 2.97 1.33 -0.95; Si 0.87 -3.36 -0.52; O -3.31 0.94 0.97"}, "highest_top": {"distance_from_the_lowest_site_Å": 1.4, "film's_bonds_changed_since_then": {"broken": {"Y–O": 11}, "made": {"Y–O": 11}}, "neighbours_Å": "O 1.90, O 1.99, O 2.00, O 2.07, O 2.65", "guest's_Bader_charge_e": 1.51, "cell's_moment_μB": 3.0, "guest's_Hirshfeld_moment_μB": 2.45, "highest_filled_level": {"over_the_film's_valence_edge_eV": 2.08, "share_on_the_guest": 0.76}, "lowest_empty_level": {"over_the_film's_valence_edge_eV": 3.48, "share_on_the_guest": 0.49}, "film's_strain_energy_eV": 2.76, "atoms_within_3.6_Å_of_the_guest_xyz": "O 1.61 -1.01 -0.04; O -1.24 1.13 -1.07; O -1.52 -0.88 0.97; O 0.41 0.52 1.96; Si -0.82 -0.43 2.43; O 2.02 1.69 -0.27; Y 0.74 1.50 -2.25; O -1.13 -1.76 -2.02; Si 1.69 -2.48 -0.74; Si -2.69 1.50 -0.48; O -0.18 3.27 1.03; Y -1.63 -3.06 0.18; O 0.59 -3.43 -0.03; Y 1.72 2.37 1.95; O 2.66 0.10 -2.36"}, "hops": [{"top_eV": 1.52, "neighbours_at_the_top_Å": "O 1.97, O 2.07, O 2.10, O 2.16, O 2.29, O 2.64", "next_site_eV": 0.69, "neighbours_there_Å": "O 1.99, O 2.10, O 2.10, O 2.11, O 2.26, O 2.54", "guest_moves_Å": 0.5, "film's_largest_move_Å": 1.7, "lesser_sites_passed": 1}, {"neighbours_at_the_top_Å": "O 1.90, O 1.99, O 2.00, O 2.07, O 2.65", "next_site_eV": 1.88, "neighbours_there_Å": "O 2.00, O 2.00, O 2.01, O 2.02, O 2.29", "guest_moves_Å": 2.5, "film's_largest_move_Å": 1.8, "lesser_sites_passed": 3}, {"top_eV": 2.69, "neighbours_at_the_top_Å": "O 1.98, O 1.99, O 2.01, O 2.19, O 2.65, Y 2.74", "next_site_eV": 1.96, "neighbours_there_Å": "O 2.02, O 2.14, O 2.17, O 2.19, O 2.20, O 2.22, Y 2.75", "guest_moves_Å": 2.0, "film's_largest_move_Å": 0.5}, {"top_eV": 2.69, "neighbours_at_the_top_Å": "O 2.01, O 2.02, O 2.23, O 2.48, O 2.49, Y 2.90", "next_site_eV": 0.97, "neighbours_there_Å": "O 2.06, O 2.11, O 2.17, O 2.17, O 2.26", "guest_moves_Å": 4.1, "film's_largest_move_Å": 1.2, "lesser_sites_passed": 5}, {"top_eV": 2.23, "neighbours_at_the_top_Å": "O 1.94, O 1.97, O 2.14", "next_site_eV": 1.23, "neighbours_there_Å": "O 2.03, O 2.12, O 2.19, O 2.20, O 2.21, O 2.40", "guest_moves_Å": 4.1, "film's_largest_move_Å": 1.6, "lesser_sites_passed": 2}, {"top_eV": 2.68, "neighbours_at_the_top_Å": "O 2.05, O 2.12, O 2.18, O 2.22, O 2.38, O 2.70", "next_site_eV": 1.69, "neighbours_there_Å": "O 2.07, O 2.09, O 2.11, O 2.13, O 2.16, O 2.60", "guest_moves_Å": 3.2, "film's_largest_move_Å": 1.6, "lesser_sites_passed": 1}], "film's_bonds_changed_at_the_end": {"broken": {"Y–O": 7}, "made": {"Y–O": 9}}, "lasting_change_in_the_film_eV": -0.65}}}, "run_times": ["further relaxations at one charge, in r²SCAN at the searches' cutoff, in our DFT code, 2 runs (111 atoms): 115 to 118 s each on one H100.", "a stretch of the search for hops, in r²SCAN at the searches' cutoff, in our DFT code, 10 runs (111 atoms): 280 to 4,230 s each on one H100.", "searches for saddles and their ends with a learned potential, and not DFT, 8 runs (111 atoms): 305 to 636 s each on one shared H100.", "saddles from proposed paths, in r²SCAN at the searches' cutoff, in our DFT code, 4 runs (111 atoms): 84 to 525 s each on one H100.", "bands that could complete a lower chain, in r²SCAN at the searches' cutoff, in our DFT code, 5 runs (111 atoms): 46 to 103 s each on one H100.", "relaxations of the film with the guest taken out, in r²SCAN at the searches' cutoff, in our DFT code, 4 runs (110 atoms): 216 to 543 s each on 4 vCPUs (AMD EPYC 9755).", "single points in r²SCAN, with the search for lower states, in our DFT code, 10 runs (110 to 111 atoms): 108 to 1,159 s each on 8 vCPUs (AMD EPYC 9755).", "single points in r²SCAN, then r²SCAN+rVV10, then PBEsol, with the search for lower states, in our DFT code, 5 runs (111 atoms): 243 to 441 s each on 8 vCPUs (AMD EPYC 9755).", "single points in HSE06, then DD-PBE0, with the search for lower states, in our DFT code, 5 runs (111 atoms): 30 to 40 s each on one H100."]}